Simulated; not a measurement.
{"formula": "Ni", "space_group": "Fm-3m", "property": "the thermal expansion, the Grüneisen parameter, and the volume and bulk modulus when warm", "method": {"name": "quasi-harmonic phonons, starting from the crystal as relaxed in r²SCAN", "program": "The DFT code; the learned potential PET-OMat", "settings": {"functional": "r2SCAN", "axes": false}, "run_in": "r²SCAN", "by_quantity": ["bulk modulus: r²SCAN, Reuss's bound at 300 K", "Grüneisen parameter, linear thermal expansion: r²SCAN, quasi-harmonic to first order, at 300 K", "heat capacity: r²SCAN, quasi-harmonic to first order, at constant pressure, with the electrons' part, if any, at 300 K", "mean linear thermal expansion: r²SCAN, quasi-harmonic to first order"], "in_general": "Phonons at a few wavevectors are calculated with the crystal pulled and pushed, after relaxing it in the chosen functional. Grüneisen's relation gives the expansion, at the volume of 0 K. Further anharmonicity and magnetic disorder are left out. For 50 simple crystals at 300 K, PBEsol and r²SCAN were typically 5–10% off measurement, and one time in ten a quarter off (Adachi, 2009; Corruccini and Gniewek, 1961; others). The DFT code gives the forces and stresses. Our own scripts take the compliance and the phonons by finite differences, and sum over the modes. Learned potentials, on structures that they relaxed, usually guide the choice of wavevectors and swelling.", "caveats": ["Learned potentials only chose its wavevectors and screened its stability.", "Here the full approximation takes each frequency as a straight line in the strain. In our test on seven cubic crystals, a fifth to a third of its rise over the first-order value came from that simplification.", "This first-order formula was chosen here over the full quasi-harmonic one because it matched measured expansions better, and this crystal may have been among those compared."]}, "notes": ["Thermal expansion, quasi-harmonic to first order, in the DFT code with r²SCAN. The phonons are frozen waves at 6 special wavevectors, in supercells of up to 6 atoms, with the crystal pulled and pushed by up to 0.8%. The wavevectors were chosen by the learned potential PET-OMat, which gives 11.0 × 10⁻⁶/K for the mean coefficient, on a structure that the potential relaxed and DFT didn't. In our tests such a set typically missed a denser one's mean coefficient by 1%, and one time in ten by 4%."], "caution": "Some of these results are doubtful; see the notes after them.", "structure": {"cell": {"a": 3.478}, "sites": [["Ni", "4a", 0, 0, 0]], "relaxed_in": "r²SCAN", "starting_structure": "a measured one from the Crystallography Open Database"}, "values": {"mean_linear_thermal_expansion_at_300_K_by_r²SCAN_in_10⁻⁶/K": 10.9, "mean_linear_thermal_expansion_from_300_to_1000_K_by_r²SCAN_in_10⁻⁶/K": 11.7, "mean_Grüneisen_parameter_at_300_K_by_r²SCAN": 1.87, "thermal_pressure_coefficient_at_300_K_by_r²SCAN_in_MPa/K": 6.95, "Reuss_bulk_modulus_at_300_K_by_r²SCAN_in_GPa": "207.7 (and 218.1 at 0 K without vibrations)", "heat_capacity_at_constant_pressure_at_300_K_by_r²SCAN_in_J/(K·mol_of_atoms)": 24.2, "volume_at_300_K_with_vibrations_by_r²SCAN_in_Å³_per_atom": "10.64 (and 10.52 without them)", "mean_linear_thermal_expansion_at_300_K_in_the_full_quasi-harmonic_approximation_by_r²SCAN_in_10⁻⁶/K": 11.5, "share_of_the_positive_part_of_the_expansion_at_300_K_that_modes_with_a_negative_Grüneisen_parameter_cancel_by_r²SCAN_in_%": 0}, "notes_on_the_results": {"notes": ["At 300 K the mean linear coefficient is 10.9 × 10⁻⁶/K. The mean coefficient is 5.7 at 100 K, 9.7 at 200 K, 11.4 at 400 K, 11.6 at 500 K, 11.9 at 700 K, 12.1 at 1000 K and 12.3 at 1300 K, and averages 11.7 from 300 to 1000 K. The modes and the stiffness are kept as at 0 K, so a real crystal's coefficient usually rises further when hot.", "At 300 K the coefficient is the mean Grüneisen parameter, 1.87, times the heat capacity, 3.72 J/(K cm³), over three times the bulk modulus, 213.2 GPa by Reuss's bound, all at the volume that zero-point motion gives at 0 K. The first two multiply to the thermal pressure coefficient, by which the pressure rises at fixed volume: 6.95 MPa/K. The full quasi-harmonic approximation, which lets the crystal soften as it swells, gives 11.5 × 10⁻⁶/K, which is no surer. Here the full approximation takes each frequency as a straight line in the strain. In our test on seven cubic crystals, a fifth to a third of its rise over the first-order value came from that simplification.", "The lowest third of the modes, at 150 cm⁻¹ on average, have a Grüneisen parameter of 1.59, and add 3.1 × 10⁻⁶/K to the mean coefficient. For the middle third (212 cm⁻¹) those are 1.92 and 3.6, and for the highest (268 cm⁻¹) 2.27 and 4.0. In our test, a finer set of wavevectors typically moved such a parameter by under 0.1, but by up to 0.4, and a frequency by up to 6%. The electrons add 0.1 × 10⁻⁶/K to the mean coefficient. No mode at these wavevectors has a negative Grüneisen parameter.", "Zero-point motion changes the static crystal's volume by +0.55%, and warming to 300 K by a further +0.61%, which makes 10.64 Å³ per atom. That takes the bulk modulus from the static crystal's 218.1 GPa to 207.7. The heat capacity at 300 K is 23.7 J/(K·mol of atoms) at constant volume, and 24.2 at constant pressure. Of each, 0.9 is the electrons'.", "The calculated modes' frequencies follow, in cm⁻¹ at the volume of 0 K, with each one's Grüneisen parameter under an even pressure in brackets. At q = (1/6, 1/6, 1/6), which stands for 7.4% of the zone: 2 × 80 (1.37), 169 (2.04). At L, which stands for 3.7% of the zone: 2 × 156 (1.52), 300 (2.39). At q = (1/2, 1/6, 1/6), which stands for 22.2% of the zone: 157 (1.71), 166 (1.60), 251 (2.14). At q = (1/2, 1/2, 1/6), which stands for 22.2% of the zone: 158 (1.43), 194 (2.02), 278 (2.31). At q = (5/6, 1/6, 1/6), which stands for 22.2% of the zone: 206 (1.81), 227 (1.98), 282 (2.24). At q = (5/6, 1/2, 1/6), which stands for 22.2% of the zone: 206 (1.67), 229 (2.26), 267 (2.36). Here q is in the reciprocal axes of the conventional cell.", "In DFT the crystal is stable at the wavevectors that were calculated, near the volume that zero-point motion gives it, and hasn't been tested elsewhere. The electrons are smeared by 0.25 eV, which can hide an instability that comes from states near the Fermi level. The crystal is stable throughout the zone in the learned potential PET-OMat, on a structure that the potential relaxed and DFT didn't. Left out are defects, melting and other changes of phase, and any anharmonicity beyond the modes' shift with strain. The spins keep their order at 0 K, so what its loss does to the volume, which makes Invar and other magnets shrink, is left out too. In our test the first-order coefficient in plain r²SCAN was 15% too low for Ti, and 11% for Cu."], "on_the_method": {"caveats": ["The crystal is stable throughout the zone in the learned potential PET-OMat, on a structure that the potential relaxed and DFT didn't. Left out are defects, melting and other changes of phase, and any anharmonicity beyond the modes' shift with strain. The spins keep their order at 0 K, so what its loss does to the volume, which makes Invar and other magnets shrink, is left out too. In our test the first-order coefficient in plain r²SCAN was 15% too low for Ti, and 11% for Cu.", "The wavevectors were chosen by the learned potential PET-OMat, which gives 11.0 × 10⁻⁶/K for the mean coefficient, on a structure that the potential relaxed and DFT didn't. In our tests such a set typically missed a denser one's mean coefficient by 1%, and one time in ten by 4%.", "For the middle third (212 cm⁻¹) those are 1.92 and 3.6, and for the highest (268 cm⁻¹) 2.27 and 4.0. In our test, a finer set of wavevectors typically moved such a parameter by under 0.1, but by up to 0.4, and a frequency by up to 6%."]}}, "run_times": {"this_calculation": ["The learned potential PET-OMat, relaxation, and quasi-harmonic phonons in supercells (1-atom unit cell): 30 s on 4 vCPUs (AMD EPYC).", "r²SCAN single point, 8 runs (spin-polarised): from 6 s (1 atom, 27×27×27 k-mesh) to 62 s (2 atoms, 1,344 k-points) on 4 vCPUs, summing to 2.0 min.", "r²SCAN single point, 10 runs (6 atoms, spin-polarised): from 36 s (480 k-points) to 68 s (440 k-points) on 16 vCPUs, summing to 7.9 min.", "Together these used 2.3 vCPU-hours."]}}